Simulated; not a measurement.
{"formula": "Fe3PdAs8", "space_group": "P2/m", "property": "band gap", "method": {"name": "HSE06, without phonons or spin–orbit coupling", "program": "dft", "known_error": "In our tests HSE06 closed several narrow gaps, of up to 0.3 eV, and an optical one of 0.75 eV. A zero can also be false where the real crystal has a lower symmetry."}, "notes": ["The run keeps the crystal's symmetry, so it could miss a gap that needs orbitals or charges to order.", "The remaining notes are on the crystal's structure and ground state.", "r²SCAN puts the magnetic metals Cr, Fe and Co too low in energy beside many of their compounds, so one that has been made can seem unstable, most of all where that element is among its competing phases.", "r²SCAN can give a metal moments that are too large, or that the real one lacks, and can choose the wrong order."], "values": {"band_gap_eV": 0.0}, "structure": {"cell": {"a": 5.251, "b": 3.048, "c": 12.075, "beta": 90.11}, "sites": [["Fe", "1a", 0, 0, 0], ["Fe", "2n", 0.497, 0.5, 0.7522], ["Pd", "1c", 0, 0, 0.5], ["As", "2m", 0.1827, 0, 0.6935], ["As", "2m", 0.1905, 0, 0.1802], ["As", "2n", 0.3181, 0.5, 0.9329], ["As", "2n", 0.3396, 0.5, 0.4258]], "relaxed_in": "r²SCAN", "starting_structure": "a calculated one, made by putting other elements into a structure from the Materials Project or the Crystallography Open Database and relaxing it with the learned potential PET-OMat"}, "ground_state": {"method": "r²SCAN", "program": "dft", "energy_above_hull_meV_per_atom": 8, "band_gap_eV": 0.0, "magnetic_order": "ferrimagnetic", "kind_of_order_is_decided_in_this_method": false}, "notes_on_the_results": {"notes": ["Neither spin has a gap at the Fermi level in HSE06.", "HSE06's result is from a start with a U on the d or f orbitals (but none in the result), which ends 8 meV per atom below the usual start, with no atom moved."]}, "run_times": {"this_property": ["HSE06 single point with band energies, 2 runs (12 atoms, 90 k-points, bands at 13 k-points, spin-polarised): 1.8 to 2.2 min each on 16 vCPUs (AMD EPYC).", "HSE06 single point (12 atoms, 90 k-points, spin-polarised): 2.1 min on 16 vCPUs (AMD EPYC).", "Together these used 98 vCPU-minutes."]}}